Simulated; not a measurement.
{"formula": "BaZrO3", "space_group": "Pm-3m", "property": "the optical frequencies, with the atoms that move in each", "method": {"name": "lattice dynamics at Γ, starting from the crystal as relaxed in BEEF-vdW", "program": "VASP 6.6.1", "run_in": "BEEF-vdW", "as_run": ["VASP calculated the vibrations at Γ from displacements in BEEF-vdW, for the relaxed crystal."], "in_general": "The harmonic frequencies at the zone centre of the primitive cell are calculated in the ground state's own method and magnetic order, for a metal or an insulator. They leave out the longitudinal shift, anharmonicity and the rest of the zone, so they can't show that a crystal is stable. Against 15 or more crystals' measurements, r²SCAN's and HSE06's highest frequency was typically 2 or 3% off, more if soft. Our DFT code gives the force constants, or VASP the forces on displaced atoms, from which our own scripts take them. The scripts impose the crystal's symmetry and the acoustic sum rule, and find the modes."}, "notes": ["VASP calculated the vibrations at Γ from displacements in BEEF-vdW, for the relaxed crystal."], "values": {"lowest_optical_vibration_at_Γ_in_cm⁻¹": 97, "highest_vibration_at_Γ_without_the_longitudinal_shift_in_cm⁻¹": 467}, "structure": {"cell": {"a": 4.239}, "sites": [["Ba", "1a", 0, 0, 0], ["Zr", "1b", 0.5, 0.5, 0.5], ["O", "3c", 0, 0.5, 0.5]], "relaxed_in": "BEEF-vdW", "starting_structure": "a measured one from the Crystallography Open Database"}, "notes_on_the_results": {"notes": ["Optical vibrations at Γ in cm⁻¹, each with the element that has the largest share of its kinetic energy: 97 (×3, 48% O), 177 (×3, 58% Zr), 198 (×3, 100% O), 467 (×3, 100% O). In a polar crystal these are the transverse frequencies.", "Each element's frequency in cm⁻¹, if one of its atoms moved in every primitive cell, all in step, with the other atoms held, as a root mean square over sites and directions: Ba 82, Zr 141 and O 301. The root mean square of all the frequencies at Γ, with the three acoustic ones as zero, is 244 cm⁻¹."]}, "run_times": {"this_calculation": ["VASP, BEEF-vdW forces in one displaced cell for Γ phonons, 8 runs (5 atoms, 108 k-points): 22 to 38 s each on 16 vCPUs, summing to 4.1 min."]}}